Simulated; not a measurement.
{"formula": "Ba2P7I", "space_group": "P2_1/m", "property": "electric field gradients and quadrupole couplings", "method": {"name": "r²SCAN+rVV10", "program": "dft", "known_error": "In our tests on 74 crystals, 83 quadrupole couplings of various elements lay typically 10% from the measured ones, and within 25% four times in five, though small ones can be far off."}, "notes": ["The gradients are for atoms at rest. Vzz is the tensor's principal value of largest size. A coupling is the size of eQVzz/h, for the isotope's tabulated quadrupole moment Q (Stone, IAEA, INDC(NDS)-0833, 2021). A site's number counts its element's sites in the structure's order.", "Spin–orbit coupling is left out, which can move the gradients at and beside I. In our tests it moved some heavy elements' by next to nothing, and Bi's in Bi₂Se₃ by over half.", "The remaining notes are on the crystal's structure and ground state.", "The gap in r²SCAN+rVV10 is typically 20 to 30% too narrow, by our tests."], "caution": "Some of these results are doubtful; see the notes after them.", "values": {"sites": {"Ba1": {"Vzz_1e21_V_per_m2": 3.21, "asymmetry": 0.63, "isotope": "137Ba", "quadrupole_coupling_size_MHz": 18.3, "highest_NQR_line_MHz": 9.75}, "Ba2": {"Vzz_1e21_V_per_m2": -4.35, "asymmetry": 0.23, "isotope": "137Ba", "quadrupole_coupling_size_MHz": 24.8, "highest_NQR_line_MHz": 12.5}, "P1": {"Vzz_1e21_V_per_m2": -8.38, "asymmetry": 0.39}, "P2": {"Vzz_1e21_V_per_m2": 10.7, "asymmetry": 0.87}, "P3": {"Vzz_1e21_V_per_m2": -9.32, "asymmetry": 0.08}, "P4": {"Vzz_1e21_V_per_m2": 10.0, "asymmetry": 0.91}, "P5": {"Vzz_1e21_V_per_m2": -7.21, "asymmetry": 0.73}, "I": {"Vzz_1e21_V_per_m2": -6.2, "asymmetry": 0.28, "Vzz_axis": "at 37° to its shortest bond (to Ba)", "isotope": "127I", "quadrupole_coupling_size_MHz": 103, "highest_NQR_line_MHz": 30.5}}}, "structure": {"cell": {"a": 6.385, "b": 6.923, "c": 12.073, "beta": 95.99}, "sites": [["Ba", "2e", 0.0744, 0.25, 0.361], ["Ba", "2e", 0.302, 0.25, 0.9507], ["P", "2e", 0.4984, 0.25, 0.5519], ["P", "2e", 0.8344, 0.25, 0.5937], ["P", "2e", 0.8361, 0.25, 0.775], ["P", "4f", 0.3682, 0.5054, 0.1995], ["P", "4f", 0.3648, 0.0809, 0.6855], ["I", "2e", 0.8438, 0.25, 0.0864]], "relaxed_in": "r²SCAN+rVV10", "starting_structure": "a calculated one from the Materials Project"}, "ground_state": {"method": "r²SCAN+rVV10", "program": "dft", "energy_above_hull_meV_per_atom": 0, "magnetic_order": "none"}, "notes_on_the_results": {"notes": ["By Löwdin's projections, I's p orbital along the axis of Vzz holds 1.79 electrons, and the two across it 1.75 each on average. These counts move charge from anions to cations, so they compare only between sites with like neighbours, and to about 0.03 electron. In our tests an imbalance of under 0.2 electron followed the gradient poorly.", "Where the asymmetry is near 1, Vzz's sign and axis say little."]}, "run_times": {"this_property": ["r²SCAN+rVV10 single point with electric field gradients (20 atoms, 80 k-points): 11 s on 16 vCPUs (AMD EPYC).", "r²SCAN+rVV10 single point (20 atoms, 80 k-points): 22 s on 16 vCPUs (AMD EPYC).", "Together these used 8.8 vCPU-minutes."]}}